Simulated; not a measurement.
{"formula": "Tb3Fe5O12", "space_group": "Ia-3d", "property": "relaxed structure and ground state", "method": {"name": "vdW-DF-cx", "program": "VASP 6.6.1", "in_general": "The crystal is relaxed with density functional theory in VASP, a plane-wave PAW code, using vdW-DF-cx, a nonlocal van der Waals functional, with spin. DFT starts from a learned potential's guess (PET-MAD or PET-OMat) where that lies near the starting structure, and from the starting structure too where the guess goes far. A few collinear magnetic orders are tried wherever a moment survives, and the relaxation keeps the starting symmetry unless such an order lowers it. All this is at 0 K, for perfectly ordered crystals, without zero-point energy, spin–orbit coupling or a Hubbard U. VASP gives the energies, forces and stresses, and our own optimiser moves the atoms and the cell, with the stress corrected for the finite cutoff.", "caveats": ["Holding 4f in the core can leave false steps in formation energy against La and Lu, which keep it in the valence. We haven't measured them in vdW-DF-cx. A frozen 4f shell overstates the lanthanides' contraction. In our r²SCAN tests against measured cells, insulators' volumes were typically 2% too large with Pr or Nd and 1 to 2% too small with Dy to Tm, against 0.5% too large with Y, La or Lu.", "Tb's filled 4f level can really lie above the anions' bands, and narrow the gap greatly. Tb₂O₃'s measured optical gap is 3.8 eV (quoted by Gillen et al., arXiv:1208.0503), while in our test HSE06 gave 5.1 with that shell frozen.", "This functional's exchange is a GGA's, which makes a magnetic insulator's gap far too narrow, or closes it. In our test rev-vdW-DF2 gave NiCl₂ 1.0 eV, where HSE06 gave 4.2.", "Our PAW files hold the 4f electrons of Tb in the core, as those of a trivalent ion, so its 4f moments and levels are left out unless a method treats that shell by name."]}, "notes": ["Tb is calculated as trivalent, with its 4f electrons held in the core, so their moment and levels are left out.", "This functional's exchange is a GGA's, which makes a magnetic insulator's gap far too narrow, or closes it. In our test rev-vdW-DF2 gave NiCl₂ 1.0 eV, where HSE06 gave 4.2."], "caution": "Some of these results are doubtful; see the notes after them.", "values": {"volume_Å3_per_atom": 11.65, "density_g_per_cm3": 6.75, "formation_energy_eV_per_atom": -2.29, "band_gap_eV": 0.55, "least_direct_gap_eV": 0.65, "magnetic_order_without_4f_moments": "ferrimagnetic", "net_spin_moment_without_4f_moments_μB_per_formula_unit": 5.0, "largest_atomic_spin_moment_without_4f_moments_μB": 3.49}, "structure": {"cell": {"a": 12.308}, "sites": [["Tb", "24c", 0.125, 0, 0.25], ["Fe", "16a", 0, 0, 0], ["Fe", "24d", 0.375, 0, 0.25], ["O", "96h", 0.028, 0.0571, 0.6498]], "relaxed_in": "vdW-DF-cx", "starting_structure": "a measured one from the Crystallography Open Database", "before_relaxation": {"space_group": "Ia-3d", "cell": {"a": 12.435}, "sites": [["Tb", "24c", 0.125, 0, 0.25], ["Fe", "16a", 0, 0, 0], ["Fe", "24d", 0.375, 0, 0.25], ["O", "96h", 0.0271, 0.0562, 0.6495]]}}, "measured": ["Measured at an unlisted temperature: a = 12.435 Å (Izvestiya Akademii Nauk SSSR, Neorganicheskie Materialy 9, 809, 1973; COD 1525935). The relaxed volume is 3.0% smaller. In the measured cell, the relaxed fractional coordinates put every atom within 0.02 Å of its measured place."], "notes_on_the_results": {"notes": ["Relaxed Tb₃Fe₅O₁₂: space group Ia-3d, 80 atoms in the primitive cell, 11.65 Å³ per atom, 6.75 g/cm³", "Neighbours: Tb has 8 O (4 at 2.36 and 4 at 2.42 Å). Fe1 has 6 O at 2.00 Å [FeO₆ octahedron, angles 84 to 96°]. Fe2 has 4 O at 1.85 Å [FeO₄ tetrahedron, angles 100 to 114°]. O has 2 Fe at 1.85 and 2.00 Å (126° apart) and 2 Tb at 2.36 and 2.42 Å. The shortest Tb–Fe distance is 3.08 Å, Fe–Fe 3.44 Å and Tb–Tb 3.77 Å.", "Formation energy: −2.290 eV per atom, from hcp Tb (space group P6_3/mmc), ferromagnetic bcc Fe (space group Im-3m) and O₂ molecules.", "Holding 4f in the core can leave false steps in formation energy against La and Lu, which keep it in the valence. We haven't measured them in vdW-DF-cx. A frozen 4f shell overstates the lanthanides' contraction. In our r²SCAN tests against measured cells, insulators' volumes were typically 2% too large with Pr or Nd and 1 to 2% too small with Dy to Tm, against 0.5% too large with Y, La or Lu. Tb's filled 4f level can really lie above the anions' bands, and narrow the gap greatly. Tb₂O₃'s measured optical gap is 3.8 eV (quoted by Gillen et al., arXiv:1208.0503), while in our test HSE06 gave 5.1 with that shell frozen.", "Magnetism: undecided, since a doubled cell would be over our limit of 80 atoms, and so no order that alternates from cell to cell was tried. The results here are for the lowest order that was found without doubling the cell, which is ferrimagnetic, with a net moment of 5.00 μB per formula unit (μ₀M = 0.250 T). Spins are opposed in all of the Fe1–Fe2 pairs at 3.44 Å and in none of the Fe2–Fe2 pairs at 3.77 Å. The moments within atomic spheres, whose radii are about 0.4 of each atom's shortest bond and so grow with it, are Fe1 −3.49, Fe2 3.27, O 0.09 μB. Tb's 4f moment is left out, since its 4f electrons are held in the core.", "This is the lowest state found from 19 collinear starts. On one structure close to the final one, rougher runs with fewer k-points give the states these energies in meV per Fe, by the share of Fe1–Fe2 pairs that are opposed: this order (all at 3.44 Å), −345; half at 3.44 Å, −156; parallel (1.5 to 3.3 μB on Fe), 0. With each relaxed and with the full k-points, this state lies 252 meV per Fe below parallel spins. In the list, the state at 0 is a metal.", "Parallel spins stay a metal, where this order has a gap. They may have missed a filling of the orbitals that would give them one too, so the difference between the two may not be a coupling of the spins, and isn't counted as one.", "Band gap (vdW-DF-cx): 0.55 eV, from the top of the valence bands at Γ in the majority spin to the bottom of the conduction bands at Γ in the other. The least direct gap within one spin is 0.65 eV, at Γ."], "on_the_method": {"caveats": ["Parallel spins stay a metal, where this order has a gap. They may have missed a filling of the orbitals that would give them one too, so the difference between the two may not be a coupling of the spins, and isn't counted as one."]}}, "run_times": {"this_calculation": ["The learned potential PET-OMat, first guess at the structure, which DFT may not use (80 atoms): 15 s on 4 vCPUs (AMD EPYC).", "VASP, vdW-DF-cx single point, 23 runs (80 atoms): from 8.8 min (3×3×3 k-mesh, light settings) to 2.5 h (3×3×3 k-mesh, spin-polarised, light settings) on 32 vCPUs, summing to 14 h.", "The learned potential PET-OMat, finite-difference Hessian to precondition DFT's relaxation, 3 runs (80 atoms): 13 to 15 s each on 4 vCPUs (AMD EPYC), summing to 42 s.", "VASP, vdW-DF-cx relaxation, 3 runs (80 atoms, 3×3×3 k-mesh, spin-polarised): from 95 min (5 steps) to 5.7 h (6 steps) on 32 vCPUs, summing to 11 h.", "VASP, vdW-DF-cx single point with band energies (80 atoms, 3×3×3 k-mesh, bands at 24 k-points, spin-polarised): 2.8 h on 32 vCPUs (AMD EPYC).", "Together these used 895 vCPU-hours."]}}